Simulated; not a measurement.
{"formula": "Cs2Ag2TiS4", "space_group": "P4_2/mcm", "property": "relaxed structure and ground state", "method": {"name": "r²SCAN0", "program": "dft", "in_general": "The crystal is relaxed with density functional theory in a plane-wave PAW code, using r²SCAN0, a hybrid of r²SCAN with a quarter of exact exchange, with spin. DFT starts from a learned potential's guess (PET-MAD or PET-OMat) where that lies near the starting structure, and from the starting structure too where the guess goes far. A few collinear magnetic orders are tried wherever a moment survives, and the relaxation keeps the starting symmetry unless such an order lowers it. All this is at 0 K, for perfectly ordered crystals, without zero-point energy, spin–orbit coupling, a Hubbard U or long-range dispersion forces. Here r²SCAN relaxes each crystal first and searches its magnetic orders. r²SCAN0 then relaxes it again on a coarser k-mesh, and its energy is corrected to the usual mesh by the change that r²SCAN shows between the two. In HSE06, where we tested it, that leaves an error of about 2 meV per atom in an insulator, and up to 20 in a metal. Where both functionals give a crystal no moments and a gap of over 0.15 eV, and r²SCAN shows that the coarser mesh displaces its structure, that is corrected in the same way.", "caveats": ["r²SCAN0 is meant for wide gaps. In our tests, those that it put under 5 eV were 0.8 eV too wide on average."]}, "values": {"volume_Å3_per_atom": 28.23, "density_g_per_cm3": 4.3, "band_gap_eV": 3.32, "least_direct_gap_eV": 3.89, "magnetic_order": "none"}, "structure": {"cell": {"a": 6.081, "c": 13.741}, "sites": [["Cs", "4i", 0.2689, 0.2689, 0], ["Ag", "4e", 0, 0.5, 0.25], ["Ti", "2b", 0, 0, 0.25], ["S", "8o", 0.2116, 0.2116, 0.3494]], "relaxed_in": "r²SCAN0", "starting_structure": "a measured one from the Crystallography Open Database", "before_relaxation": {"space_group": "P4_2/mcm", "cell": {"a": 6.024, "c": 13.566}, "sites": [["Cs", "4i", 0.2714, 0.2714, 0], ["Ag", "4e", 0, 0.5, 0.25], ["Ti", "2b", 0, 0, 0.25], ["S", "8o", 0.2148, 0.2148, 0.3519]]}}, "measured": ["Measured at 153 K: a = 6.024 Å and c = 13.566 Å (Huang and Ibers, Inorganic Chemistry, 2001; COD 4319682). The relaxed volume is 3.2% larger. In the measured cell, the relaxed fractional coordinates put every atom within 0.05 Å of its measured place."], "notes_on_the_results": {"notes": ["Relaxed Cs₂Ag₂TiS₄: space group P4_2/mcm, 18 atoms in the primitive cell, 28.23 Å³ per atom, 4.30 g/cm³", "Neighbours: Cs has 8 S (4 at 3.60 and 4 at 3.79 Å) [CsS₈ cube]. Ag has 4 S at 2.57 Å and 2 Ti at 3.04 Å [AgS₄ tetrahedron, angles 94 to 120°]. Ti has 4 S at 2.28 Å and 4 Ag at 3.04 Å [TiS₄ tetrahedron]. S has 1 Ti at 2.28 Å, 2 Ag at 2.57 Å and 4 Cs (2 at 3.60 and 2 at 3.79 Å). The shortest Cs–Cs distance is 3.98 Å.", "Formation energy: −1.264 eV per atom, from bcc Cs (space group Im-3m), fcc Ag (space group Fm-3m), ω-Ti (space group P6/mmm; r²SCAN0 puts this form 25 meV per atom lower than hcp Ti) and orthorhombic S₈ (space group Fddd).", "Magnetism: no moments.", "r²SCAN had relaxed the crystal to 28.13 Å³ per atom.", "Band gap (r²SCAN0): 3.32 eV, indirect, from M to Γ. The least direct gap is 3.89 eV, at M. On this structure r²SCAN's gap is 1.85 eV, and its least direct gap is 2.16 eV. r²SCAN0 is meant for wide gaps. In our tests, those that it put under 5 eV were 0.8 eV too wide on average."]}, "run_times": {"this_calculation": ["r²SCAN single point, 4 runs (18 atoms): from 7 s (18 k-points) to 14 s (18 k-points, spin-polarised) on 4 vCPUs (AMD EPYC), summing to 45 s.", "r²SCAN relaxation (18 atoms, 18 k-points, 4 steps): 10 s on 4 vCPUs (AMD EPYC).", "r²SCAN0 relaxation (18 atoms, 18 k-points, 4 steps): 64 s on 16 vCPUs (Intel Xeon).", "r²SCAN single point with band energies (18 atoms, 16 k-points, bands at 30 k-points): 11 s on 16 vCPUs (Intel Xeon).", "r²SCAN single point with band energies (18 atoms, 16 k-points, bands at 11 k-points): 7 s on 4 vCPUs (AMD EPYC).", "r²SCAN0 single point with band energies (18 atoms, 16 k-points, bands at 1 k-point): 35 s on 16 vCPUs (Intel Xeon).", "Together these used 33 vCPU-minutes."]}}